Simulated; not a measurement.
{"formula": "Zr5TiRh6", "space_group": "C2/m", "property": "optical response and colour of a metal", "method": {"name": "r²SCAN", "program": "dft", "known_error": "In our tests on 21 metals, its reflectance near 633 nm missed the measured one by 4 percentage points in the median, but by 19 to 28 in copper, TiN and AuAl₂, and in an earlier test by 38 in VN."}, "notes": ["The spectrum is that of independent particles, without local fields or spin–orbit coupling. The free electrons' damping isn't calculated, but taken as 0.1 eV. The transitions between bands are smeared by 0.1 eV, and their lifetimes, which would smooth peaks and dips, are left out.", "A reflectance is a flat surface's at normal incidence, and the colour is that of its mirror reflection in daylight. They and ε are means over polarisations. The film is free-standing and has that mean ε, and the sunlight is AM1.5G. The sphere is far smaller than the wavelength, and a value for a range is a mean over photon energy. The dip is the lowest clear local minimum from 390 to 750 nm, and its place is only rough.", "The lowest plasmon is taken as the first energy at which ε₁ rises through zero with an ε₂ under 2, or under 5 if that zero is sharp. The strongest peak of energy loss can lie far higher. Over 8 eV ε₁ often grazes zero, so the plasmon can be many eV wide, and another zero could have counted. Its energy hasn't been tested against measurement."], "values": {"unscreened_plasma_energy_of_free_electrons_eV": 3.57, "least_unscreened_plasma_energy_over_polarisations_eV": 2.38, "polarisation_of_plasmon_and_onset": "in the direction in which the crystal conducts best", "lowest_plasmon_eV": 12.3, "interband_onset_eV": null, "reflectance_percent": {"450 nm": 46, "550 nm": 52, "633 nm": 54, "650 nm": 54}, "permittivity_at_633_nm": {"ε1": 4.4, "ε2": 25}, "dip_in_reflectance": {"wavelength_nm": 420, "reflectance_percent": 45}, "interband_ε2": {"0.5 eV": 51, "0.75 eV": 41, "1 eV": 34, "1.25 eV": 29, "1.5 eV": 26, "2 eV": 24, "3 eV": 16, "5 eV": 13}, "colour_CIELAB": {"L*": 77, "a*": 0, "b*": 6, "C*": 6}, "sunlight_absorbed_by_an_opaque_piece_percent": 44, "daylight_through_a_10_nm_film_percent": 21, "width_of_hyperbolic_range_eV": 0.0, "absorption_of_a_small_sphere_in_water_um2_per_um3": {"400 to 700 nm": 12, "700 to 1350 nm": 4.5}, "mean_interband_ε2_from_800_to_2500_nm": 35}, "structure": {"cell": {"a": 15.313, "b": 4.324, "c": 6.497, "beta": 102.24}, "sites": [["Zr", "2a", 0, 0, 0], ["Zr", "4i", 0.324, 0, 0.9116], ["Zr", "4i", 0.3268, 0, 0.4137], ["Ti", "2c", 0, 0, 0.5], ["Rh", "4i", 0.141, 0, 0.3253], ["Rh", "4i", 0.1414, 0, 0.816], ["Rh", "4i", 0.4997, 0, 0.2651]], "relaxed_in": "r²SCAN", "starting_structure": "a guess, made by putting other elements into another crystal's structure, and relaxing or resizing it with learned potentials"}, "ground_state": {"method": "r²SCAN", "program": "dft", "energy_above_hull_meV_per_atom": 0, "magnetic_order": "none"}, "notes_on_the_results": {"notes": ["The free electrons' plasma energy is 3.57 eV (4.3 along c, 3.7 along b and 2.4 perpendicular to the bc plane). The plasmon is given for light polarised in the direction in which the crystal conducts best. That polarisation's ε₁ first rises through zero at 1.87 eV, but with an ε₂ of 18 that is too damped to count as a plasmon. The lowest zero that is sharp, or has little loss, is the plasmon at 12.30 eV.", "Up to 8 eV, the mean ε₂ of the transitions between bands has a local peak of 19 at 3.9 eV. For light polarised in the direction in which the crystal conducts best, the ε₂ of the transitions between bands is already over 1 at 0.3 eV, the lowest energy that is looked at, so no onset is given. A clear window, in which it stays under 1 just above the plasmon, is looked for only where the plasmon lies under 5 eV.", "At 633 nm, depending on the polarisation, the reflectance runs from 51 to 57%, a contrast of 6 points.", "The absorption of a small sphere of it in water has no strong, clear peak between 0.5 and 5 eV, but rises to 40 μm² per μm³ by 5 eV. The sphere's plasmon needs ε₁ near −3.5 and a small ε₂.", "From 0.31 eV to 1.86 eV, ε₁ is negative for one polarisation and positive for another, and that is the widest of several such stretches. But to count as hyperbolic it has to be larger in size than ε₂ in both, and no such range is 0.05 eV wide. Within that stretch it comes nearest at 0.61 eV, where ε is −35 + 64i along c and 23 + 42i perpendicular to the bc plane."]}, "run_times": {"this_property": ["r²SCAN single point with independent-particle optics (12 atoms, 360 k-points, 180-point k-mesh for the optics, 211 bands, k·p interpolation between the k-points): 2.3 min on 16 vCPUs (AMD EPYC)."]}}